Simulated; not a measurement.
{"formula": "Ta4Fe2N", "space_group": "Fd-3m", "property": "relaxed structure and formation energy", "method": {"name": "r²SCAN", "program": "dft", "known_error": "On magnetic metals in our tests, it missed measured formation enthalpies by 0.08 eV per atom and volumes by 2% on average. Its competing phases and elements may have used one too. Put on one zero, their energies agreed within 0.13 meV per atom in nine of ten, but about one magnetic run in fifty ended in another state."}, "notes": ["A learned potential took the relaxation's first steps, and DFT finished it. No distortion of lower symmetry was looked for, except any that an order of spins or orbitals brings, so the crystal may be unstable against one.", "The values with spin–orbit coupling rest on a further run, with no atom moved and the spins started along c. All the others leave it out.", "The hull is built from a list of measured and predicted phases of these elements, in the same method. Most of those were relaxed by a learned potential and then loosely by DFT, which in a few left the potential's cell as it was.", "In our tests the cohesive energies of 22 transition metals missed by 0.4 eV per atom on average, and a compound carries its elements' errors in proportion.", "The states at the Fermi level are averaged over about 0.1 eV.", "A label such as Ta1 counts that element's sites, in the structure's order.", "The formation energy is relative to bcc Ta, ferromagnetic bcc Fe and N₂ molecules.", "Our list of phases has no other structure of this formula, so none was compared.", "r²SCAN can give a metal moments that are too large, or that the real one lacks, and can choose the wrong order."], "values": {"formation_energy_eV_per_atom": -0.526, "energy_above_hull_meV_per_atom": 0, "cohesive_energy_eV_per_atom": 7.09, "band_gap_eV": 0.0, "states_at_fermi_level_per_eV_per_atom": 0.42, "unenhanced_sommerfeld_coefficient_mJ_per_K2_per_mol_of_atoms": 1.0, "density_g_per_cm3": 14.36, "volume_Å3_per_atom": 14.03, "magnetic_order": "ferromagnetic", "kind_of_order_is_decided_in_this_method": true, "net_moment_μB_per_formula_unit": 4.52, "formation_energy_with_spin_orbit_eV_per_atom": -0.532, "band_gap_with_spin_orbit_eV": 0.0, "states_at_fermi_level_with_spin_orbit_per_eV_per_atom": 0.46, "dimensions_of_bonding": 3, "is_polar": false, "nearest_neighbours_Å": {"Ta–N": 2.17, "Ta–Fe": 2.51}, "neighbours": {"Ta1": "6 Fe at 2.51 Å and 6 Ta at 3.01 Å [icosahedron]", "Ta2": "2 N at 2.17 Å (142° apart), 4 Fe (2 at 2.77 and 2 at 3.02 Å) and 10 Ta (2 at 3.01, 4 at 3.06 and 4 at 3.09 Å)", "Fe": "9 Ta (3 at 2.51, 3 at 2.77 and 3 at 3.02 Å) and 3 Fe at 2.70 Å [icosahedron]", "N": "6 Ta at 2.17 Å [NTa₆ octahedron]"}, "lowest_mixture_of_other_formulas": [{"formula": "Ta2N", "space_group": "P-31m", "share_of_atoms": 0.429, "formation_energy_eV_per_atom": -1.035, "structure_is_from": "the Materials Project"}, {"formula": "Ta7Fe6", "space_group": "R-3m", "share_of_atoms": 0.286, "formation_energy_eV_per_atom": -0.089, "structure_is_from": "the Materials Project"}, {"formula": "Ta6Fe7", "space_group": "R-3m", "share_of_atoms": 0.286, "formation_energy_eV_per_atom": -0.094, "structure_is_from": "the Materials Project"}], "energy_above_that_mixture_meV_per_atom": -30}, "structure": {"origin_choice": 2, "cell": {"a": 11.626}, "sites": [["Ta", "16c", 0, 0, 0], ["Ta", "48f", 0.439, 0.125, 0.125], ["Fe", "32e", 0.2071, 0.2071, 0.2071], ["N", "16d", 0.5, 0.5, 0.5]], "relaxed_in": "r²SCAN", "before_relaxation": {"source": "a calculated one from the Materials Project", "space_group": "Fd-3m", "origin_choice": 2, "cell": {"a": 11.621}, "sites": [["Ta", "16c", 0, 0, 0], ["Ta", "48f", 0.4367, 0.125, 0.125], ["Fe", "32e", 0.2131, 0.2131, 0.2131], ["N", "16d", 0.5, 0.5, 0.5]]}}, "notes_on_the_results": {"notes": ["The relaxed crystal is itself among the listed phases, one from the Materials Project, and the Materials Project or the COD lists a sample in its space group."]}, "run_times": {"relaxation_and_ground_state": ["The learned potential PET-OMat, first guess at the structure, which DFT may not use (28 atoms): 13 s on 4 vCPUs (AMD EPYC).", "r²SCAN single point, 2 runs (28 atoms): 15 s (5×5×5 k-mesh, light settings) and 23 s (3×3×3 k-mesh, spin-polarised) on 4 vCPUs (AMD EPYC).", "r²SCAN single point, 16 runs (spin-polarised): from 10 s (28 atoms, 5×5×5 k-mesh, light settings) to 4.1 min (112 atoms, 32 k-points, light settings) on 16 vCPUs (AMD EPYC), summing to 15 min.", "r²SCAN relaxation, 4 runs (spin-polarised): from 20 s (28 atoms, 5×5×5 k-mesh, 5 steps) to 11 min (112 atoms, 36 k-points, 7 steps) on 16 vCPUs (AMD EPYC), summing to 15 min.", "r²SCAN single point, 3 runs (spin-polarised, light settings): from 26 s (28 atoms, 128 k-points) to 2.1 min (56 atoms, 64 k-points) on 16 vCPUs (AMD EPYC), summing to 3.0 min.", "r²SCAN single point with band energies (28 atoms, 6×6×6 k-mesh, bands at 29 k-points, spin-polarised): 38 s on 16 vCPUs (AMD EPYC).", "r²SCAN single point with density of states (28 atoms, 4×4×4 k-mesh, 8×8×8 k-mesh for the density of states, spin-polarised): 21 s on 16 vCPUs (AMD EPYC).", "r²SCAN+SOC single point with density of states (28 atoms, 4×4×4 k-mesh, 8×8×8 k-mesh for the density of states): 14 min on 16 vCPUs (AMD EPYC).", "Together these used 13 vCPU-hours."]}}